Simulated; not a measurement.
{"formula": "CrRh4IrGa2", "space_group": "P4/mmm", "property": "plasma frequency and Fermi velocity", "method": {"name": "r²SCAN", "program": "The DFT code and BoltzTraP2 26.3.1", "known_error": "In our tests on 28 metals, its plasma frequencies missed the measured ones by 13% in the median and were mostly too high, most of all in the magnets Fe and FeSn, at 1.7 and 2.6 times the measured."}, "notes": ["BoltzTraP2 interpolated the bands from 637 irreducible k-points. The sums over the Fermi surface are at 300 K, without spin–orbit coupling. The plasma frequency is Drude's, unscreened. All electrons are taken to have one mean free path λ, which isn't calculated. Correlations that make electrons heavier are left out.", "These are the figures of the magnetic order that is given, and can change much with that order.", "The remaining notes are on the crystal's structure and ground state.", "r²SCAN puts the magnetic metals Cr, Fe and Co too low in energy beside many of their compounds, so one that has been made can seem unstable, most of all where that element is among its competing phases.", "r²SCAN can give a metal moments that are too large, or that the real one lacks, and can choose the wrong order."], "caution": "The crystal's structure or ground state is in some doubt; see the notes after the results.", "values": {"plasma_frequency_eV": 3.07, "rms_fermi_velocity_1e5_m_per_s": 3.08, "resistivity_times_mean_free_path_1e-16_ohm_m2": 17.4, "lowest_plasma_frequency_eV": 2.69, "highest_plasma_frequency_eV": 3.25, "resistivity_times_mean_free_path_along_best_axis_1e-16_ohm_m2": 15.5, "resistivity_times_mean_free_path_along_worst_axis_1e-16_ohm_m2": 22.8}, "structure": {"cell": {"a": 3.886, "c": 7.244}, "sites": [["Cr", "1a", 0, 0, 0], ["Rh", "4i", 0, 0.5, 0.2431], ["Ir", "1d", 0.5, 0.5, 0.5], ["Ga", "1b", 0, 0, 0.5], ["Ga", "1c", 0.5, 0.5, 0]], "relaxed_in": "r²SCAN", "starting_structure": "a calculated one from the Open Quantum Materials Database"}, "ground_state": {"method": "r²SCAN", "program": "dft", "energy_above_hull_meV_per_atom": 70, "magnetic_order": "antiferromagnetic", "kind_of_order_is_decided_in_this_method": false}, "notes_on_the_results": {"notes": ["The plasma frequency is 3.25 eV in the ab plane and 2.69 along c, with a root mean square of 3.07. On their own k-mesh, these sums have 0.52 states per eV and atom at the Fermi level.", "The resistivity times λ is 15.5 × 10⁻¹⁶ Ω m² in the ab plane and 22.8 along c, with a harmonic mean of 17.4.", "The remaining notes are on the crystal's structure and ground state.", "The magnetic order is undecided, since the lowest states are too close to rank with confidence."]}, "run_times": {"this_property": ["r²SCAN single point with band energies, 8 runs (16 atoms, 392 k-points, spin-polarised): from 27 s (bands at 45 k-points) to 2.0 min (bands at 255 k-points) on 16 vCPUs, summing to 8.0 min.", "BoltzTraP2, band interpolation and Boltzmann transport, 4 runs (16 atoms, 36 bands): from 6 s (45 irreducible k-points) to 12 s (637 irreducible k-points) on 4 vCPUs (AMD EPYC), summing to 31 s.", "Together these used 2.2 vCPU-hours."]}}